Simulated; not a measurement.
{"formula": "Mg4Pd", "space_group": "I4_1/a", "property": "relaxed structure and formation energy", "method": {"name": "r²SCAN", "program": "dft", "known_error": "On alloys and other crystals with few anions or none in our tests, it missed measured formation enthalpies by 0.05 eV per atom and volumes by 1.5% on average. Its competing phases and elements may have used any of our builds. Put on one zero, their energies agreed within 0.13 meV per atom in nine of ten, but about one magnetic run in fifty ended in another state."}, "notes": ["A learned potential took the relaxation's first steps, and DFT finished it. No distortion of lower symmetry was looked for, except any that an order of spins or orbitals brings, so the crystal may be unstable against one.", "The hull is built from a list of measured and predicted phases of these elements, in the same method. Most of those were relaxed by a learned potential and then loosely by DFT, which in a few left the potential's cell as it was.", "In our tests the cohesive energies of 22 transition metals missed by 0.4 eV per atom on average, and a compound carries its elements' errors in proportion.", "The states at the Fermi level are averaged over about 0.1 eV.", "The formation energy is relative to hcp Mg and fcc Pd (ferromagnetic in r²SCAN, unlike the real metal; the moments lower that metal by about 10 meV per Pd atom).", "Our list of phases has no other structure of this formula, so none was compared."], "values": {"formation_energy_eV_per_atom": -0.271, "energy_above_hull_meV_per_atom": 74, "cohesive_energy_eV_per_atom": 2.46, "band_gap_eV": 0.0, "states_at_fermi_level_per_eV_per_atom": 0.31, "unenhanced_sommerfeld_coefficient_mJ_per_K2_per_mol_of_atoms": 0.72, "density_g_per_cm3": 3.25, "volume_Å3_per_atom": 20.81, "magnetic_order": "none", "dimensions_of_bonding": 3, "is_polar": false, "nearest_neighbours_Å": {"Mg–Pd": 2.67}, "neighbours": {"Mg": "2 Pd at 2.67 and 2.71 Å (106° apart) and 10 Mg at 3.08 to 3.40 Å", "Pd": "8 Mg (4 at 2.67 and 4 at 2.71 Å) [triangular dodecahedron]"}, "lowest_mixture_of_other_formulas": [{"formula": "Mg26Pd7", "space_group": "Fm-3", "share_of_atoms": 0.943, "formation_energy_eV_per_atom": -0.366, "structure_is_by_analogy": true}, {"formula": "Mg", "share_of_atoms": 0.057}], "energy_above_that_mixture_meV_per_atom": 74}, "structure": {"origin_choice": 2, "cell": {"a": 5.697, "c": 12.827}, "sites": [["Mg", "16f", 0.1412, 0.0085, 0.2955], ["Pd", "4a", 0, 0.25, 0.125]], "relaxed_in": "r²SCAN", "before_relaxation": {"source": "a calculated one from the Alexandria database", "space_group": "I4_1/a", "origin_choice": 2, "cell": {"a": 5.741, "c": 12.871}, "sites": [["Mg", "16f", 0.1408, 0.007, 0.2955], ["Pd", "4a", 0, 0.25, 0.125]]}}, "notes_on_the_results": {"notes": ["The relaxed crystal is itself among the listed phases, one from Alexandria.", "No moments survive from a start with parallel spins."]}, "run_times": {"relaxation_and_ground_state": ["The learned potential PET-MAD, first guess at the structure, which DFT may not use (10 atoms): 13 s on 4 vCPUs (AMD EPYC).", "r²SCAN single point, 4 runs (10 atoms): from 10 s (144 k-points, light settings) to 17 s (432 k-points) on 4 vCPUs, summing to 53 s.", "r²SCAN relaxation (10 atoms, 200 k-points, 4 steps): 8 s on 16 vCPUs (AMD EPYC).", "r²SCAN single point with band energies (10 atoms, 200 k-points, bands at 160 k-points): 9 s on 16 vCPUs (AMD EPYC).", "Together these used 8.9 vCPU-minutes."]}}